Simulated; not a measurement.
{"formula": "Hf4Zr3N8", "space_group": "C2/m", "property": "optical response and colour of a metal", "method": {"name": "r²SCAN", "program": "dft", "known_error": "In our tests on 21 metals, its reflectance near 633 nm missed the measured one by 4 percentage points in the median, but by 19 to 28 in copper, TiN and AuAl₂, and in an earlier test by 38 in VN."}, "notes": ["The spectrum is that of independent particles, without local fields or spin–orbit coupling. The free electrons' damping isn't calculated, but taken as 0.1 eV. The transitions between bands are smeared by 0.1 eV, and their lifetimes, which would smooth peaks and dips, are left out.", "A reflectance is a flat surface's at normal incidence, and the colour is that of its mirror reflection in daylight. They and ε are means over polarisations. The film is free-standing and has that mean ε, and the sunlight is AM1.5G. The sphere is far smaller than the wavelength, and a value for a range is a mean over photon energy. The dip is the lowest clear local minimum from 390 to 750 nm, and its place is only rough.", "The lowest plasmon is taken as the first energy at which ε₁ rises through zero with an ε₂ under 2, or under 5 if that zero is sharp. The strongest peak of energy loss can lie far higher."], "values": {"unscreened_plasma_energy_of_free_electrons_eV": 6.01, "least_unscreened_plasma_energy_over_polarisations_eV": 5.91, "polarisation_of_plasmon_and_onset": "none, as they are those of the mean ε", "lowest_plasmon_eV": 2.38, "interband_onset_eV": null, "width_of_clear_window_above_plasmon_eV": 0.44, "reflectance_percent": {"450 nm": 13, "550 nm": 42, "633 nm": 63, "650 nm": 63}, "permittivity_at_633_nm": {"ε1": -4.5, "ε2": 3.5}, "dip_in_reflectance": {"wavelength_nm": 490, "reflectance_percent": 4}, "interband_ε2": {"0.5 eV": 11, "0.75 eV": 4.1, "1 eV": 2.0, "1.25 eV": 1.6, "1.5 eV": 3.1, "2 eV": 2.7, "3 eV": 4.5, "5 eV": 4.4}, "plasmonic_quality_−ε1/ε2_at_633_nm": 1.3, "colour_CIELAB": {"L*": 69, "a*": 22, "b*": 46, "C*": 51}, "sunlight_absorbed_by_an_opaque_piece_percent": 38, "daylight_through_a_10_nm_film_percent": 80, "width_of_hyperbolic_range_eV": 0.0, "absorption_of_a_small_sphere_in_water_um2_per_um3": {"400 to 700 nm": 31, "700 to 1350 nm": 11}, "mean_interband_ε2_from_800_to_2500_nm": 3.5}, "structure": {"cell": {"a": 9.056, "b": 9.059, "c": 6.398, "beta": 134.91}, "sites": [["Hf", "2a", 0, 0, 0], ["Hf", "2c", 0, 0, 0.5], ["Hf", "4e", 0.25, 0.25, 0], ["Zr", "2d", 0, 0.5, 0.5], ["Zr", "4f", 0.25, 0.25, 0.5], ["N", "4g", 0, 0.2399, 0], ["N", "4h", 0, 0.2471, 0.5], ["N", "4i", 0.2369, 0, 0.4785], ["N", "4i", 0.2381, 0, 0.9957]], "relaxed_in": "r²SCAN", "starting_structure": "a calculated one from the Alexandria database"}, "ground_state": {"method": "r²SCAN", "program": "dft", "energy_above_hull_meV_per_atom": 32, "magnetic_order": "none"}, "notes_on_the_results": {"notes": ["The free electrons' plasma energy is 6.01 eV (6.2 nearly perpendicular to the bc plane, 6.0 along b and 5.9 at 7° from c). With the transitions between bands, the lowest plasmon lies at 2.38 eV, where the mean ε₁ rises through zero and ε₂, with the free electrons' part, is 1.2.", "Up to 8 eV, the mean ε₂ of the transitions between bands has local peaks of 4.6 at 1.7 eV and 6.5 at 3.2 eV. It is already over 1 at 0.3 eV, the lowest energy that is looked at, so no onset is given. But it falls under 1 higher up. Counting only energies below 5 eV, it stays there longest from 2.37 eV, and that stretch ends at 2.81 eV. It stays under 1 from the plasmon up to 2.81 eV, which is a clear window of 0.44 eV.", "At 633 nm, by axis, ε is −4.7 + 2.9i at 24° from a, −4.6 + 3.4i along b and −4.2 + 4.2i at 20° from c. Depending on the polarisation, the reflectance runs from 57 to 68%, a contrast of 11 points.", "Between 0.5 and 5 eV, a small sphere of it in water absorbs with its most prominent peak at 2.11 eV, where its cross-section for each volume is 90 μm² per μm³ and ε is −2.9 + 1.9i. The sphere's plasmon needs ε₁ near −3.5 and a small ε₂."]}, "run_times": {"this_property": ["r²SCAN single point with independent-particle optics (15 atoms, 7×7×7 k-mesh, 95 empty bands): 41 min on 16 vCPUs (AMD EPYC)."]}}